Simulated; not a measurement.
{"film": "amorphous In–Ga–Zn oxide (In:Ga:Zn = 1:3:2)", "defect": "one H in an oxygen vacancy", "method": "Plane-wave PAW DFT in VASP 6.6.1, with the potentials In_d, Ga_d_GW, Zn, O and H, at 450 eV, in a periodic amorphous cell of about 72 metal atoms, made self-consistent at the one k-point (¼, ¼, ¼). Each run begins with a rough one in PBEsol, which in a charged cell gives a BRMIX warning, as it starts from neutral atoms. Every run is a single point at a structure that r²SCAN relaxed in our DFT code, in a cell that a learned potential had quenched. A defect's structure is a minimum from a search about one site. It needn't be the lowest there, nor its charge the stable one. The cell has one defect for about 100 O, and a uniform background cancels any charge. Its O are matched to the perfect film's by the least movement, which also names any vacant site, and a distance from the defect is from the nearest of that site and its H. r²SCAN and LAK are meta-GGAs, and HSE06 is a screened hybrid. A quadrupole coupling, as NMR sees it, is C_Q = eQV_zz/h, where V_zz is the largest principal value in size of the electric field gradient at the nucleus, with the atoms at rest and no spin. η is that tensor's asymmetry, from 0 to 1, and near 1 the sign of C_Q means little. Q is 2.85783 for ²H, −25.58 for ¹⁷O, 772 for ¹¹⁵In, 107 for ⁷¹Ga and 122 for ⁶⁷Zn, in mb (Pyykkö, Mol. Phys. 116, 1328, 2018), the last good to 8%. The cores are frozen, so their polarisation is left out. The atoms described are any H, any hydroxyl's O, the nearest metal to any H on metal and, where electrons are trapped, the nearby metal or pair of metals whose spheres gain most s electrons in r²SCAN. Beside an H, those must also match the metals that hold the electrons in our DFT code. If that leaves no O or no metal, the most changed one is added, which is that within 4 Å whose 1s level the defect moves most, up or down. In, Ga and Zn count as bonded to O within 2.65, 2.35 and 2.5 Å, and to H within 2.45, 2.2 and 2.25, and H to O within 1.3.", "film's_making": "The film is modelled by 8 cubic, periodic and stoichiometric cells of 168 atoms, with no surface and no hydrogen of their own. A learned potential cooled each from a melt, at 10 K/ps from 1,900 to 700 K, at no pressure. r²SCAN relaxed the cells to zero pressure, though a cube keeps a shear stress of about 1 GPa, and aged them: it put a vacancy (neutral, and +2) or a proton at each O, or a hydride beside each metal atom, relaxed, undid that and relaxed again, and kept any form that was over 0.04 eV lower with no O–O or metal–metal bond. A wider search can still find lower ones. A sputtered or ALD film isn't made so, and its structure may differ.", "known_errors": "Against PySCF's r²SCAN with all electrons in 11 small molecules, the gradients at In, Ga and Zn were on average 10 to 12% too small with the usual potentials, and 2 to 4% with semicore ones, which free the next s and p shells. With either they were about 4% too small at O, and 3% too large at H. In four cells of amorphous InGaZnO₄, semicore potentials raised In's by 10%, Ga's by 9% and Zn's by 4%. No value here is corrected for that. In five defects' cells with the usual potentials, a cutoff of 600 eV or four k-points moved an element's in r²SCAN by under 1% on average. No larger cell was tried, and no second code has repeated a film.", "lab_check": "Against seven measured couplings of Zn, Ga and O in crystalline oxides and hydroxides, r²SCAN's median miss was 20%, which misses our bar of 15%, LAK's 20% and HSE06's 18%. r²SCAN's were 20 to 26% too small at three Ga, 43% at the one Zn, and up to 17% too large at three O. With semicore potentials, which we tried afterwards, its median miss was 18%. We found none at In or H, or in a film.", "series": "Quadrupole couplings: single H atoms in oxygen vacancies in amorphous In–Ga–Zn oxide (In:Ga:Zn = 1:3:2)", "cell": {"name": "cell 7, site 80", "atoms_with_no_defect": "In12 Ga36 Zn24 O96", "side_Å": 12.93, "film's_density_g/cm³": 5.48}, "charge": "−1", "hydrogen_is": "H on metal", "metals_about_the_vacant_site_in_the_perfect_film": "In2Ga", "atoms_within_4_Å_of_the_defect_or_described_below,_by_their_numbers_in_this_cell,_xyz_in_Å": "the vacant site: -0.65 -0.55 -1.68; H 167: 0.00 0.00 0.00; In 8: -0.62 -1.70 -2.55; Ga 16: -0.61 -1.40 0.43; In 6: -0.85 1.15 -2.12; Zn 54: -0.85 2.05 0.82; O 114: -0.27 -1.24 2.23; O 104: 0.13 -2.81 -0.60; O 132: 2.47 0.44 -0.91; O 105: 0.46 2.58 -0.73; O 136: -2.42 -1.59 0.15; O 124: -1.96 0.95 1.97; O 142: 0.84 1.37 -3.40; O 85: -2.19 1.90 -0.68; O 78: 1.34 -1.77 -3.62; O 98: -1.71 -3.39 -2.95; Ga 36: 2.28 2.29 -0.69; O 99: -2.19 1.50 -3.84; O 123: -1.04 -0.87 -5.01; Zn 59: 0.64 0.01 -4.76; Zn 60: 2.66 -0.72 -2.57; Ga 13: 1.44 -1.53 2.80; Ga 35: -2.66 -0.12 -4.53; O 152: -3.66 -1.28 -3.47; Ga 33: 3.53 -0.63 0.11; O 76: 2.95 -1.40 1.73; In 9: -3.61 -0.06 1.13; Ga 44: -4.55 -1.38 -1.88", "about_this_form": ["Its H is bonded as at charge +1, and metals nearby trap the two further electrons. Except in Ga-rich films with no In, such forms nearly always lie over their site's form at +1 in HSE06, even with the Fermi level at the conduction edge."], "nuclei": [{"nucleus": "²H of atom 167", "is": "an H on metal", "neighbours_(and_how_many_O_each_metal_has)": "Ga at 1.58 Å (3 O); nearest O at 2.57 and 2.67 Å", "C_Q_MHz": {"r²SCAN": 0.07, "LAK": 0.074, "HSE06": 0.071}, "η": {"r²SCAN": 0.05, "LAK": 0.05, "HSE06": 0.05}}, {"nucleus": "¹⁷O of atom 123", "is": "the most changed O within 4 Å", "neighbours_(and_how_many_O_each_metal_has)": "Ga at 1.85 Å (4 O), Zn at 1.90 Å (4 O), Zn at 1.92 Å (4 O), In at 2.63 Å (4 O)", "from_the_defect_Å": 3.37, "in_the_perfect_film": "Ga at 1.86 Å (4 O), Zn at 1.95 Å (4 O), Zn at 1.97 Å (4 O), In at 2.32 Å (6 O)", "moved_from_there_Å": 0.29, "in_the_perfect_film_in_r²SCAN": {"C_Q_MHz": -2.19, "η": 0.84}, "C_Q_MHz": {"r²SCAN": 3.84, "LAK": 3.55, "HSE06": 3.96}, "η": {"r²SCAN": 0.64, "LAK": 0.68, "HSE06": 0.64}}, {"nucleus": "⁷¹Ga of atom 16", "is": "the nearest metal to an H on metal", "neighbours": "O at 1.84, 1.84 and 1.90 Å; H at 1.58 Å; nearest metal In at 3.00 Å", "from_the_defect_Å": 1.58, "in_the_perfect_film": "O at 1.82, 1.82, 1.87 and 1.90 Å; nearest metal In at 2.98 Å", "moved_from_there_Å": 0.47, "in_the_perfect_film_in_r²SCAN": {"C_Q_MHz": 17.1, "η": 0.47}, "C_Q_MHz": {"r²SCAN": -16.2, "LAK": -16.1, "HSE06": -16.4}, "η": {"r²SCAN": 0.85, "LAK": 0.85, "HSE06": 0.85}}, {"nucleus": "¹¹⁵In of atom 8", "is": "a metal with a share of the trapped electrons", "neighbours": "O at 2.05, 2.23, 2.37 and 2.63 Å; nearest metal In at 2.90 Å", "from_the_defect_Å": 1.44, "in_the_perfect_film": "O at 2.05, 2.07, 2.15, 2.26, 2.32 and 2.39 Å; nearest metal Ga at 2.98 Å", "moved_from_there_Å": 0.67, "s_electrons_gained_in_r²SCAN": 0.19, "in_the_perfect_film_in_r²SCAN": {"C_Q_MHz": 246, "η": 0.84}, "C_Q_MHz": {"r²SCAN": -423, "LAK": -435, "HSE06": -445}, "η": {"r²SCAN": 0.35, "LAK": 0.36, "HSE06": 0.36}}, {"nucleus": "¹¹⁵In of atom 6", "is": "a metal with a share of the trapped electrons", "neighbours": "O at 2.10, 2.13, 2.21 and 2.39 Å; nearest metal In at 2.90 Å", "from_the_defect_Å": 1.77, "in_the_perfect_film": "O at 2.07, 2.07, 2.09, 2.15 and 2.23 Å; nearest metal Zn at 3.08 Å", "moved_from_there_Å": 0.33, "s_electrons_gained_in_r²SCAN": 0.07, "in_the_perfect_film_in_r²SCAN": {"C_Q_MHz": -223, "η": 0.32}, "C_Q_MHz": {"r²SCAN": -226, "LAK": -221, "HSE06": -239}, "η": {"r²SCAN": 0.72, "LAK": 0.81, "HSE06": 0.72}}], "other_atoms_within_4_Å": {"columns": "the atom (and its neighbours), its distance from the defect in Å, C_Q in MHz in the perfect film in r²SCAN, the same here in r²SCAN, LAK and HSE06, and η here in r²SCAN", "rows": ["Zn 54 (4 O) 2.37 21.5 26.5 27.1 26.9 0.55", "O 114 (InGa2, was Ga2) 2.57 5.93 4.27 4.10 4.34 0.39", "O 104 (InGa2) 2.62 5.59 -6.18 -5.79 -6.43 0.84", "O 132 (Ga2Zn) 2.67 5.43 5.27 4.94 5.44 0.38", "O 105 (In2GaZn) 2.72 -2.77 -2.80 -2.69 -2.91 0.52", "O 136 (In2Ga) 2.75 4.71 3.50 3.27 3.68 0.89", "O 124 (InGaZn) 2.93 5.99 6.38 6.04 6.54 0.21", "O 142 (InGaZn) 2.97 5.12 4.45 4.09 4.65 0.67", "O 85 (InGaZn) 2.98 3.90 -4.61 -4.32 -4.81 0.63", "O 78 (InGaZn2) 3.03 -3.08 -3.50 -3.29 -3.62 0.77", "O 98 (InGaZn) 3.29 3.55 4.45 4.11 4.65 0.70", "Ga 36 (4 O) 3.31 15.9 17.7 17.7 18.2 0.87", "O 99 (InGa2) 3.35 5.65 5.38 4.94 5.63 0.41", "Zn 59 (4 O) 3.39 29.6 31.6 32.4 32.4 0.53", "Zn 60 (4 O) 3.43 24.3 22.8 23.2 23.2 0.14", "Ga 13 (4 O) 3.50 17.1 -15.0 -14.9 -15.5 0.43", "Ga 35 (4 O) 3.52 11.2 8.3 8.3 8.6 0.40", "O 152 (Ga2Zn) 3.58 5.78 5.55 5.24 5.71 0.78", "Ga 33 (4 O) 3.58 -14.2 14.1 14.0 14.7 0.97", "O 76 (Ga3) 3.69 5.54 6.12 5.67 6.34 0.30", "In 9 (5 O) 3.78 211 224 221 234 0.25", "Ga 44 (4 O) 4.00 14.1 15.5 15.6 16.2 0.81"]}, "run_times": ["r²SCAN ground state, with core levels and field gradients, in VASP, 2 runs (168 atoms): 778 to 838 s each on 16 vCPUs (Intel Xeon).", "LAK ground state, with core levels and field gradients, in VASP (168 atoms): 1,578 s on 16 vCPUs (Intel Xeon).", "HSE06 ground state, with core levels and field gradients, in VASP (168 atoms): 2,868 s on 16 vCPUs (Intel Xeon)."]}